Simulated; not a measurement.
{"formula": "Ba2Ag2ZnO2Se2", "space_group": "Cmce", "property": "Seebeck coefficient against doping and temperature", "of": {"carriers": "electrons"}, "method": {"name": "Boltzmann equation at a constant relaxation time, on r²SCAN's bands with spin–orbit coupling", "program": "The DFT code and BoltzTraP2 26.3.1", "known_error": "In our only tests with gaps over 1 eV in r²SCAN, on three oxides and TiCoSb, whose gaps reach 2.2 eV, it fell short of all 14 measured coefficients, typically by a third. Our checks add no k-points between the lines that a note describes, so a value can occasionally be off by several times what they show, above all where many bands cross near an edge, as in a supercell."}, "notes": ["Each mass is that of one parabolic band with as many electrons and the same conductivity or Seebeck coefficient.", "The values without an axis are for grains of all orientations side by side.", "While one sign of carrier conducts, the coefficient depends on how the relaxation time changes with energy, and not on its length. The second set of values has scattering in proportion to the density of states, which in doped crystals missed measurements by more, nearly always falling short, and sometimes had the wrong sign.", "The highest power factor is sought among the dopings of 10¹⁷ to 10²¹ per cm³ that give the coefficient the carriers' own sign, and leave the Fermi level within 0.5 eV of the gap.", "Doping only moves the Fermi level in the static crystal's bands, which is crude at 10²¹ per cm³. Phonon drag and polarons are left out, and whether the crystal can be so doped or so heated isn't calculated.", "The remaining notes are on the crystal's structure and ground state.", "r²SCAN puts Cu's and Ag's filled d levels too high, so such a compound's gap is typically 0.6 to 1.1 eV too narrow, and can close."], "caution": "Some of these results are doubtful; see the notes after them.", "values": {"net_doping_per_cm3": [1e+18, 1e+19, 1e+20, 1e+21], "seebeck_coefficient_microvolt_per_K": {"300 K": [-331, -151, -43, null], "600 K": [-423, -232, -83, null], "900 K": [-479, -285, -117, null]}, "seebeck_coefficient_with_scattering_by_density_of_states_microvolt_per_K": {"300 K": [-283, -109, -18, null], "600 K": [-369, -180, -39, null], "900 K": [-420, -226, -62, null]}, "seebeck_coefficient_by_axis_microvolt_per_K": {"a": {"300 K": [-332, -152, -43, null], "600 K": [-425, -233, -82, null], "900 K": [-479, -284, -113, null]}, "b": {"300 K": [-331, -150, -42, null], "600 K": [-423, -231, -83, null], "900 K": [-479, -285, -119, null]}, "c": {"300 K": [-331, -150, -42, null], "600 K": [-423, -231, -83, null], "900 K": [-479, -285, -119, null]}}, "conductivity_over_relaxation_time_1e18_per_ohm_m_s": {"300 K": [0.095, 0.92, 7.6, null], "600 K": [0.088, 0.86, 7.3, null], "900 K": [0.081, 0.79, 6.9, null]}, "conductivity_over_relaxation_time_by_axis_1e18_per_ohm_m_s": {"a": {"300 K": [0.09, 0.88, 7.4, null], "600 K": [0.084, 0.83, 7.1, null], "900 K": [0.078, 0.76, 6.6, null]}, "b": {"300 K": [0.097, 0.94, 7.6, null], "600 K": [0.09, 0.88, 7.4, null], "900 K": [0.082, 0.81, 7.0, null]}, "c": {"300 K": [0.098, 0.94, 7.6, null], "600 K": [0.09, 0.88, 7.4, null], "900 K": [0.082, 0.81, 7.0, null]}}, "undoped_seebeck_coefficient_microvolt_per_K": {"900 K": -516}, "undoped_seebeck_coefficient_with_scattering_by_density_of_states_microvolt_per_K": {"900 K": -806}, "undoped_seebeck_coefficient_by_axis_microvolt_per_K": {"a": {"900 K": -884}, "b": {"900 K": -385}, "c": {"900 K": -384}}, "undoped_conductivity_over_relaxation_time_1e18_per_ohm_m_s": {"900 K": 0.00066}, "undoped_conductivity_over_relaxation_time_by_axis_1e18_per_ohm_m_s": {"a": {"900 K": 0.00052}, "b": {"900 K": 0.00073}, "c": {"900 K": 0.00073}}, "undoped_carriers_of_each_sign_per_cm3": {"900 K": 6600000000000000.0}, "fermi_level_above_the_conduction_band_bottom_eV": {"300 K": [-0.03, 0.05, 0.24, null], "600 K": [-0.12, 0.01, 0.23, null], "900 K": [-0.24, -0.05, 0.21, null]}, "conductivity_mass_in_electron_masses": {"300 K": [0.3, 0.31, 0.37, null], "600 K": [0.32, 0.33, 0.39, null], "900 K": [0.35, 0.36, 0.41, null]}, "seebeck_mass_in_electron_masses": {"300 K": [0.28, 0.28, 0.31, null], "600 K": [0.29, 0.29, 0.31, null], "900 K": [0.3, 0.3, 0.31, null]}, "highest_power_factor_over_relaxation_time_1e10_W_per_m_K2_s": {"300 K": 2.1, "600 K": 5.7, "900 K": 9.7}, "doping_at_that_power_factor_per_cm3": {"300 K": 1e+19, "600 K": 4e+19, "900 K": 6e+19}, "seebeck_coefficient_at_that_power_factor_microvolt_per_K": {"300 K": -135, "600 K": -140, "900 K": -146}, "gap_of_these_bands_eV": 1.44}, "structure": {"cell": {"a": 20.159, "b": 6.063, "c": 6.063}, "sites": [["Ag", "8e", 0.25, 0.2476, 0.25], ["Ba", "8d", 0.4131, 0, 0], ["Zn", "4a", 0, 0, 0], ["O", "8f", 0, 0.2156, 0.2156], ["Se", "8d", 0.163, 0, 0]], "relaxed_in": "r²SCAN", "starting_structure": "a calculated one from the Materials Project"}, "ground_state": {"method": "r²SCAN", "program": "dft", "energy_above_hull_meV_per_atom": 21, "magnetic_order": "none"}, "notes_on_the_results": {"notes": ["The bands have a gap of 1.44 eV, against a gap of 1.53 eV without spin–orbit coupling.", "Within 0.3 eV of their bottom, the conduction bands have minima at Γ (one valley).", "The sums count the calculated bands' states within 1.2 eV of the band edges, with BoltzTraP2's limit on the Fermi function's argument (fd._FD_XMAX) set to 60. For the second set, our script finds the mean squared velocity at each energy in bins of 0.005 meV, on up to eight randomly shifted k-meshes.", "BoltzTraP2 interpolated the bands from 456 k-points that symmetry leaves distinct, and misses further points near the edges by about 1 meV. The crystal's lattice planes lie up to 10.1 Å apart, so each k-point near a band edge was put on a line of 16 across the zone, at right angles to those planes. As a check, the sums were repeated with lines of half as many, and with a Fourier series that is smoother from one line to the next, each time with other random shifts. That changes the given tables of Seebeck coefficients and conductivities by 1% or less, with a coefficient's size taken as at least 86 μV/K and at most 500.", "The undoped values hang on the gap, and the coefficient above all on the assumption that electrons and holes have the same relaxation time. At 900 K they hold only for a perfect crystal, since a real one's defects can outnumber so few carriers. At 300 and 600 K so few carriers cross the gap that they aren't given.", "A null Seebeck coefficient at one doping is where the Fermi level would lie over 0.5 eV beyond the gap, which wasn't calculated."]}, "run_times": {"this_property": ["r²SCAN+SOC single point with band energies, 3 runs (18 atoms, 36 k-points): from 41 s (bands at 27 k-points) to 92 s (bands at 37 k-points) on 16 vCPUs (Intel Xeon), summing to 3.1 min.", "r²SCAN+SOC single point with band energies, 2 runs (18 atoms, 36 k-points, bands at 181 k-points): 4.0 to 4.3 min each on 16 vCPUs (Intel Xeon).", "BoltzTraP2, band interpolation and Boltzmann transport, 3 runs (18 atoms, 10 bands): from 10 s (456 irreducible k-points) to 12 s (245 irreducible k-points) on 4 vCPUs (Intel Xeon), summing to 32 s.", "BoltzTraP2, band interpolation and search for valleys (18 atoms, 10 bands, 100 irreducible k-points): 2 s on 4 vCPUs (AMD EPYC).", "Together these used 3.1 vCPU-hours."]}}